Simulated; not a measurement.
{"formula": "Sn3S4", "space_group": "C2/m", "property": "dielectric response", "method": {"name": "r²SCAN perturbation theory for the field, and r²SCAN+rVV10 finite displacements for the vibrations, at 0 K", "program": "dft", "known_error": "In our tests against measurements, in r²SCAN, electronic permittivities of main-group and closed-shell compounds were typically 4% too high (65 crystals), and static ones from 20 to 40 were 16% off (20, mostly measured at room temperature)."}, "notes": ["In our tests on crystals that have gaps under 1.5 eV and no Pb or Bi, the electronic permittivity was up to 40% off.", "The indices and the reflectance, at normal incidence, hold well below the gap and above the vibrations, and the polarisability is by Clausius and Mossotti's relation. A single permittivity is a mean over directions, and the single index and the reflectance follow from the mean electronic permittivity. The principal indices are listed lowest first, and the birefringence is their spread.", "Tensors have x along a and y in the plane of a and b, and a Born tensor is that of the atom at its site's listed position, with a row for each direction of the field. An element's sites are numbered in the structure's order.", "The listed frequencies are harmonic, at Γ and transverse, with each degenerate set given once. Stability away from Γ wasn't calculated.", "The values leave out spin–orbit coupling."], "caution": "Some of these results are doubtful; see the notes after them.", "values": {"static_permittivity": 36.7, "electronic_permittivity": 13.1, "ionic_permittivity": 23.6, "refractive_index": 3.63, "principal_refractive_indices": [3.506, 3.617, 3.748], "birefringence": 0.242, "reflectance_below_the_gap": 0.322, "electronic_polarisability_Å3_per_formula_unit": 32.4, "static_permittivity_tensor": [[41.0, 0, 6.3], [0, 30.9, 0], [6.3, 0, 38.3]], "electronic_permittivity_tensor": [[13.1, 0, 0], [0, 12.3, 0], [0, 0, 14.0]], "born_charges_e": [{"site": "Sn1", "mean": 4.96, "tensor": [[6.72, 0, 1.05], [0, 5.14, 0], [-0.34, 0, 3.01]]}, {"site": "Sn2", "mean": 3.51, "tensor": [[2.69, 0, -0.14], [0, 3.59, 0], [-0.25, 0, 4.24]]}, {"site": "S1", "mean": -3.11, "tensor": [[-3.7, 0, 0.89], [0, -2.47, 0], [1.21, 0, -3.16]]}, {"site": "S2", "mean": -2.88, "tensor": [[-2.36, 0, -1.27], [0, -3.69, 0], [-0.79, 0, -2.58]]}], "infrared_active_frequencies_cm-1": [48, 70, 103, 129, 181, 206, 248, 265, 287], "permittivity_that_each_adds": [2.55, 6.35, 5.82, 0.96, 2.39, 3.64, 0.01, 0.9, 0.97], "other_optical_frequencies_cm-1": [49, 70, 120, 134, 193, 197, 244, 281, 308], "highest_polar_longitudinal_frequency_cm-1": 330}, "structure": {"cell": {"a": 15.052, "b": 3.766, "c": 6.293, "beta": 108.37}, "sites": [["Sn", "2a", 0, 0, 0], ["Sn", "4i", 0.2588, 0, 0.2745], ["S", "4i", 0.1462, 0, 0.8425], ["S", "4i", 0.4189, 0, 0.7339]], "relaxed_in": "r²SCAN+rVV10", "starting_structure": "a calculated one from the Alexandria database"}, "ground_state": {"method": "r²SCAN+rVV10", "program": "dft", "energy_above_hull_meV_per_atom": 90, "magnetic_order": "none"}, "notes_on_the_results": {"notes": ["Light that passes straight through the layers has indices of 3.506 and 3.617, which differ by 0.111. The least direct gap is only 0.46 eV in r²SCAN, whose gaps are usually too narrow, so the electronic permittivity and the figures that follow from it may be too large. In our tests r²SCAN's ε∞ was 7% above measurement in GaAs, but 29% in Cu₂O, whose band edge has d states.", "For a field straight across the layers the static permittivity is 38.3. Of the 23.6 that the ions add to the mean permittivity, 6.35 comes from the vibration at 70 cm⁻¹ (kinetic energy 82% Sn and 18% S), 5.82 from that at 103 cm⁻¹ (81% S and 19% Sn) and 3.64 from that at 206 cm⁻¹ (69% S and 31% Sn). The lowest vibration that adds 0.1 or more is at 48 cm⁻¹ (83% Sn and 17% S), and adds 2.55. The polar vibrations' mean frequency, weighted by what each adds and taken over inverse squares, is 86 cm⁻¹.", "The lowest optical vibration's kinetic energy is 83% Sn and 17% S, and the highest one's 95% S.", "The structure's symmetry forbids piezoelectricity.", "The remaining notes are on the crystal's structure and ground state.", "In r²SCAN+rVV10, a gap as narrow as this crystal's is often half the real one, or less."]}, "run_times": {"this_property": ["r²SCAN+rVV10 finite-difference Γ-point phonons with their ground state (7 atoms, 225 k-points): 45 s on 16 vCPUs (AMD EPYC).", "r²SCAN DFPT permittivity and Born charges with their ground state (7 atoms, 225 k-points, 450-point k-mesh for the density and further k-points of its own for the field's response): 4.0 min on 4 vCPUs (Intel Xeon Platinum 8488C).", "Together these used 28 vCPU-minutes."]}}